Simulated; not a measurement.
{"formula": "SnS", "space_group": "Pnma", "property": "surface energy and band edges", "of": {"face": "(1 0 1)", "termination": "Sn, with Sn at 0.98 Å and S at 1.34 Å beneath it as cut"}, "method": {"name": "r²SCAN+rVV10 on a slab, with HSE06 for the band edges that are marked so", "program": "dft", "known_error": "In our tests on ten faces, ionisation energies were on average 0.4 eV off in HSE06 and 0.8 in r²SCAN, and up to 1.1 and 1.7 too low (MgO), and seven faces' affinities 0.3 and 0.4 eV off on average, and up to 0.9 and 1.2; the surface energy is untested."}, "notes": ["Layers, chains or molecules can stay where the learned potential left them, with forces under the limit, so the outer atoms' moves are unsure.", "The cut parts a slightly buckled plane of atoms, and a face that ends in the whole plane can have very different values.", "The cut breaks 4.2 Sn–S (2.64 Å) bonds per nm², for the two new faces together.", "The slab is bare and stoichiometric. A learned potential (PET-OMat) chose its cut and starting positions, from which r²SCAN+rVV10 relaxed it, with its middle held. A reconstruction may have been missed.", "The values leave out spin–orbit coupling."], "caution": "The crystal's structure or ground state is in some doubt; see the notes after the results.", "structure": {"cell": {"a": 11.177, "b": 3.956, "c": 4.444}, "sites": [["Sn", "4c", 0.1186, 0.25, 0.1289], ["S", "4c", 0.3501, 0.25, 0.0154]], "relaxed_in": "r²SCAN+rVV10", "starting_structure": "a measured one from the Crystallography Open Database", "slab": {"atoms": 40, "thickness_A": 20.6, "surface_cell": {"a": 3.96, "b": 12.03, "gamma": 90.0}}}, "values": {"surface_energy_J_per_m2": 0.38, "ionisation_energy_eV": 4.76, "electron_affinity_eV": 3.78, "ionisation_energy_hse06_eV": 4.82, "electron_affinity_hse06_eV": 3.65, "gap_at_face_eV": 0.98, "tensile_surface_stress_averaged_over_directions_N_per_m": 0.8, "outer_atoms_move_out_from_slab_middle_A": {"Sn": -0.55}}, "measured": ["Measured on SnS (Pnma): electron affinity 3.65 eV (single crystal, 300 K, XPS and IPES).", "Measured on SnS (Pnma): ionisation energy 4.71 eV (single crystal, 300 K, XPS)."], "ground_state": {"method": "r²SCAN+rVV10", "program": "dft", "energy_above_hull_meV_per_atom": 0, "magnetic_order": "none"}, "notes_on_the_results": {"notes": ["The remaining notes are on the crystal's structure and ground state.", "At its size, the gap in r²SCAN+rVV10 is typically 20 to 40% too narrow, by our tests, and can be under half the real one."]}, "run_times": {"this_property": ["The learned potential PET-OMat, first guess at the structure, which DFT may not use (8 atoms): 10 s on 4 vCPUs (AMD EPYC).", "The learned potential PET-OMat, screening and relaxations of candidate slabs, 3 runs (at most 128 atoms): from 37 s (1 face) to 2.2 min (12 faces) on 16 vCPUs, summing to 3.6 min.", "r²SCAN+rVV10 relaxation in a fixed cell (8 atoms, 20 k-points, cell with vacuum, 3 steps): 55 s on 4 vCPUs (Intel Xeon).", "r²SCAN+rVV10 relaxation in a fixed cell, 5 runs (cell with vacuum): from 18 s (16 atoms, 20 k-points, 3 steps) to 7.8 min (48 atoms, 6 k-points, 7 steps) on 16 vCPUs, summing to 14 min.", "r²SCAN+rVV10 single point, 7 runs: from 13 s (8 atoms, 72 k-points) to 73 s (24 atoms, 4 k-points, cell with vacuum) on 4 vCPUs (Intel Xeon), summing to 3.8 min.", "r²SCAN+rVV10 single point, 5 runs (cell with vacuum): from 18 s (32 atoms, 6 k-points) to 2.5 min (40 atoms, 12 k-points) on 16 vCPUs (AMD EPYC), summing to 4.1 min.", "r²SCAN+rVV10 single point with band energies, 3 runs (cell with vacuum): from 19 s (16 atoms, 30 k-points, bands at 39 k-points) to 94 s (48 atoms, 8 k-points, bands at 18 k-points) on 16 vCPUs (AMD EPYC), summing to 3.2 min.", "r²SCAN+rVV10 single point with band energies, 2 runs (8 atoms, bands at 1 k-point): 13 s (36 k-points) and 14 s (72 k-points) on 4 vCPUs (Intel Xeon).", "HSE06 single point with band energies (8 atoms, 72 k-points, bands at 8 k-points): 1.9 min on 16 vCPUs (Intel Xeon).", "HSE06 single point, 3 runs (cell with vacuum): from 32 s (8 atoms, 12 k-points) to 8.2 min (32 atoms, 6 k-points) on 16 vCPUs (AMD EPYC), summing to 11 min.", "Together these used 11 vCPU-hours.", "These runs were for 3 cuts of its faces together."]}}